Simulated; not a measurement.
{"formula": "Na2NiO2", "space_group": "Cmc2_1", "property": "spin–orbit splittings at the band edges", "method": {"name": "r²SCAN with spin–orbit coupling", "program": "dft", "known_error": "In our tests on 11 semiconductors with no atom heavier than tellurium, r²SCAN's split-off energies were typically 5% under the measured ones (in Carrier and Wei, arXiv:cond-mat/0403409), while its gaps are usually too narrow, and its spin splittings have had only one test against measurement (Sakano et al., arXiv:1205.3005)."}, "notes": ["The bands, and so the gap, were made self-consistent with spin–orbit coupling, with no atom moved.", "Coordinates of k are in the reciprocal axes of the conventional cell.", "The remaining notes are on the crystal's structure and ground state.", "In a compound of low-spin Fe, Co or Ni without moments, the gap in r²SCAN+U can be too wide as well as too narrow."], "structure": {"cell": {"a": 2.811, "b": 10.034, "c": 8.233}, "sites": [["Na", "4a", 0, 0.1041, 0], ["Na", "4a", 0, 0.3501, 0.1781], ["Ni", "4a", 0, 0.3785, 0.8459], ["O", "4a", 0, 0.0199, 0.2578], ["O", "4a", 0, 0.2212, 0.4406]], "relaxed_in": "r²SCAN+U (U = 2.4 eV on Ni)", "starting_structure": "a measured one from the Crystallography Open Database"}, "values": {"r²SCAN_gap_without_the_coupling_eV": 1.45, "r²SCAN_gap_with_the_coupling_eV": 1.45, "valence_top_at": "zone-boundary point k = (0, 1, 0.5)", "conduction_bottom_at": "near k = (0.26, 0.88, 0.36)", "valence_spin_splitting_meV": 0, "conduction_spin_splitting_meV": 2}, "ground_state": {"method": "r²SCAN+U", "program": "dft", "energy_above_hull_meV_per_atom": 0, "magnetic_order": "none"}, "notes_on_the_results": {"notes": ["Without the coupling, neither edge is a threefold level that lies clear of the other bands, so no split-off energy is given.", "Spins at the valence edge: the band's two branches lie within 1 meV of each other. At the zone-boundary point k = (0, 1, 0.5) the level is fourfold, or nearly, so no one linear coefficient describes it.", "Spins at the conduction edge: the band's two branches lie 2.5 meV apart. The edge is a valley away from the k-points at which time reversal makes them meet, so it has no linear coefficient."]}, "run_times": {"this_property": ["r²SCAN single point, 2 runs (10 atoms): 10 s (96 k-points) and 24 s (432 k-points) on 4 vCPUs (AMD EPYC).", "r²SCAN single point with band energies, 3 runs (10 atoms, 96 k-points): from 10 s (bands at 18 k-points) to 23 s (bands at 119 k-points) on 4 vCPUs (AMD EPYC), summing to 45 s.", "r²SCAN+SOC single point with band energies (10 atoms, 96 k-points, with a search for the band edges over many further k-points): 25 s on 16 vCPUs (AMD EPYC).", "Together these used 12 vCPU-minutes."]}}